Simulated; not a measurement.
{"material": "amorphous Al₀.₉Si₀.₁O₁.₃₃N₀.₁₅ on 4H-SiC", "family": "amorphous insulators on GaN and silicon carbide", "design": {"channel": "4H-SiC", "host": "Al", "guest": "Si", "share": 0.1, "nitrogen": 0.1}, "what": "band alignment of amorphous Al₀.₉Si₀.₁O₁.₃₃N₀.₁₅ on 4H-SiC(0001)", "method": "The line-up is the mean of 10 stacks in r²SCAN, and the insulator's edges are the median of 6 vibrating cells in dielectric-dependent PBE0. All were quenched with the learned potential PET-MAD. The channel's edges are HSE06's, with spin–orbit coupling. The code is our DFT code, but for the channel's lattice and spin–orbit shift and the permittivity, which are VASP's. The interfaces are abrupt, with no interlayer. A stack has a gap if r²SCAN gives it over 0.3 eV at its one k-point. The others are averaged in, and the barriers are unsound if they are the majority. VASP is version 6.6.1, in our patched build r9 for the channel, and our patched build r10 for the permittivity. Stacks and cells of the glass are tested by their structures, with limits of our own, and those that fail are left out of the means. A stack fails if no chain of bonds leads through its insulator, if it holds a molecule of N₂, or if it partly crystallised. A cell of the glass fails for either of the last two reasons, and also counts as partly crystallised if neighbouring cations' bond-order vectors q₆ overlap by over 0.5 on average. One with a bond between two anions is also run in r²SCAN on 2×2×2 k-points, and fails unless it has a gap of at least 0.5 eV there. Any that fail several tests are counted under only one. The method's own check against measurements was made without these tests. PET-MAD gives forces in two ways, as the gradient of its energy and by a quicker direct prediction, which needn't agree with it. The glass alone was quenched with the gradient. The stacks, and the glasses in the method's own check against measurements, were quenched with the direct forces. On average, the middles of the stacks' films are 92% as dense as the glass. The optical permittivity is from r²SCAN in VASP.", "check_against_measurements": {"summary": "Barriers for holes were compared with 18 photoemission values from three groups, mostly of simple oxides on GaN. A change of insulator within one group's values was 0.63 eV off, against 1.03 eV for predicting no change, but among the metal oxides alone it was hardly better than predicting no change. Barriers for electrons failed the same check (1.6 eV off, no better than no change), and oxynitrides, the interface's own dipole and the other properties are unchecked.", "properties": {"barrier for holes": {"bar": "missed, with an error in a change of 0.63 eV, where 0.5 was allowed and predicting no change gives 1.03", "least_change_taken_as_resolved": "0.65 eV"}}, "failed": {"barrier for electrons": "an error in a change of 1.63 eV, against a bar of 0.50 and 1.60 for predicting no change"}}, "known_limit": "Against 12 measured cases on GaN and SiC, ten of this method's conduction edges were within about 0.8 eV, as often high as low. MgO's was about 3 eV too low, and that of an oxide of Al and Ti 1.5 eV too high. So a change in the barrier for electrons between insulators was no better than predicting none.", "caveats": ["By our own rule, a cell is partly crystallised if its cations' strongest Bragg peak is over half a perfect crystal's. Glassy ones have 0.15 to 0.4 of it, and some lie between.", "The hybrid's gaps of these glasses can miss those of real films by about 2 eV either way. Silica's is 9.9 eV against a measured 8.9 (Afanas'ev and Stesmans, 2000), and MgO's barriers on GaN are 2.3 eV for holes and 0.1 for electrons, against a measured 1.2 and 2.8 (Supardan and colleagues, 2019)."], "against_photoemission": "This very pair wasn't compared. In the check's Al₂O₃ on 4H-SiC, the insulator's conduction edge over the channel's valence edge is 0.82 eV below one group's measured value, and the barrier for holes is 0.71 eV above one group's measured value. Nitrogen moves the valence edge, and this design may miss by another amount.", "percent_of_stacks_with_a_gap": 100.0, "channel_gap_ev": 3.137, "values": {"electron_barrier_ev": 1.074, "hole_barrier_ev": 2.415, "insulator_gap_ev": 6.626, "density_g_cm3": 2.936, "optical_permittivity": 2.798}, "standard_errors_of_sampling": {"electron_barrier_ev": 0.111, "hole_barrier_ev": 0.152, "insulator_gap_ev": 0.126, "density_g_cm3": 0.026, "optical_permittivity": 0.022}, "tests_of_the_structures": {"stacks": {"calculated": 10, "passed": 10}, "cells_of_the_glass": {"calculated": 6, "passed": 6}}, "definitions": "The barrier for holes is the channel's valence edge less the insulator's, and that for electrons is the insulator's conduction edge less the channel's. By our own rule, the glass's valence edge passes over one filled level for every 20 anions, which in oxides usually puts it 0.2 to 0.7 eV under the highest, and with nitrogen can put it further. Its conduction edge passes over up to as many empty levels that are spread over fewer than ten atoms.", "run_times": ["r²SCAN and HSE06 on the channel's crystal in our DFT code (8 atoms): 8 s on 16 vCPUs (Intel Xeon).", "melt and quench of the insulator on the channel with PET-MAD, 10 runs (296 atoms): 666 to 1,850 s each on 16 vCPUs (AMD EPYC, Intel Xeon).", "r²SCAN relaxation of the stack in our DFT code, 10 runs (392 atoms): 153 to 398 s each on 16 vCPUs (AMD EPYC, Intel Xeon).", "melt, quench and vibrations of the glass with PET-MAD, on its energy's gradient, 6 runs (124 atoms): 4,010 to 4,184 s each on 4 vCPUs (AMD EPYC).", "r²SCAN relaxation of the glass in our DFT code, 6 runs (124 atoms): 104 to 525 s each on 16 vCPUs (AMD EPYC, Intel Xeon).", "levels of the glass in our DFT code, once with HSE06 and twice with dielectric-dependent PBE0, 6 runs (124 atoms): 136 to 225 s each on 16 vCPUs (AMD EPYC, Intel Xeon)."]}